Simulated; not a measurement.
{"formula": "Tl2PbHgBr4", "space_group": "C2/m", "property": "effective masses", "method": {"name": "r²SCAN+rVV10 without spin–orbit coupling or phonons, as the bare bands' conductivity masses, averaged over each edge's carriers at 300 K", "program": "The DFT code and BoltzTraP2 26.3.1", "known_error": "Without spin–orbit coupling, masses in compounds of Tl, Pb, Bi, Po or At can be far off, and in our tests on two lead chalcogenides were about four times the measured ones or more."}, "notes": ["A carrier's mass is the harmonic mean over directions.", "The distance to the next band is the least at one k-point, among the states within 0.1 eV of the edge.", "Spin–orbit coupling on its heavy atoms can change the masses markedly.", "Coordinates of k are in the reciprocal axes of the conventional cell.", "The remaining notes are on the crystal's structure and ground state.", "Without spin–orbit coupling, the gap in r²SCAN+rVV10 of a halide of Tl or Pb is typically about 10% too narrow.", "With spin–orbit coupling a gap in r²SCAN+rVV10 is usually too narrow, so it needn't be nearer the real one than the gap without."], "values": {"electron_mass_mₑ": 0.34, "electron_masses_by_direction_mₑ": {"at 10° from c": 0.4, "across that direction": 0.32}, "electron_density_of_states_mass_mₑ": 0.55, "effective_density_of_conduction_states_at_300_K_per_cm3": 1e+19, "conduction_bottom_at": "zone-boundary point k = (0.5, 0.5, −0.5)", "distance_to_the_next_conduction_band_eV": 1.13, "hole_mass_mₑ": 0.55, "hole_masses_by_direction_mₑ": {"along b": 0.32, "at 10° from a": 0.55, "at 10° from the normal to the ab plane": 1.9}, "hole_density_of_states_mass_mₑ": 0.63, "effective_density_of_valence_states_at_300_K_per_cm3": 1.3e+19, "valence_top_at": "Γ", "distance_to_the_next_valence_band_eV": 0.87}, "structure": {"cell": {"a": 13.161, "b": 4.549, "c": 9.378, "beta": 111.14}, "sites": [["Tl", "4i", 0.1867, 0, 0.6984], ["Pb", "2a", 0, 0, 0], ["Hg", "2d", 0, 0.5, 0.5], ["Br", "4i", 0.1506, 0, 0.3273], ["Br", "4i", 0.3713, 0, 0.0673]], "relaxed_in": "r²SCAN+rVV10", "starting_structure": "a calculated one from the Alexandria database"}, "ground_state": {"method": "r²SCAN+rVV10", "program": "dft", "energy_above_hull_meV_per_atom": 41, "magnetic_order": "none"}, "run_times": {"this_property": ["r²SCAN+rVV10 single point with band energies, 5 runs (8 atoms, 36 k-points): from 8 s (bands at 69 k-points) to 21 s (bands at 320 k-points) on 16 vCPUs (Intel Xeon), summing to 71 s.", "r²SCAN+rVV10 single point with band energies (8 atoms, 36 k-points, bands at 20 k-points): 14 s on 4 vCPUs (Intel Xeon).", "BoltzTraP2, band interpolation and Boltzmann transport (8 atoms, 2 bands, 601 irreducible k-points): 18 s on 4 vCPUs (AMD EPYC).", "Together these used 21 vCPU-minutes."]}}